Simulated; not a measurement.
{"formula": "LaIrC2", "space_group": "Cc", "property": "Mössbauer parameters", "of": {"nucleus": "193Ir"}, "method": {"name": "r²SCAN", "program": "dft", "known_error": "These runs use's own PAW data, which differ from the ground state's."}, "notes": ["Spin–orbit coupling is left out, which can move the gradients at and beside Ir. In our tests it moved some heavy elements' by next to nothing, and Bi's in Bi₂Se₃ by over half."], "caution": "The crystal's structure or ground state is in some doubt; see the notes after the results.", "structure": {"cell": {"a": 5.648, "b": 5.667, "c": 7.794, "beta": 102.37}, "sites": [["La", "4a", 0, 0.0743, 0], ["Ir", "4a", 0.0593, 0.4229, 0.6894], ["C", "4a", 0.3364, 0.1782, 0.7725], ["C", "4a", 0.485, 0.0861, 0.9196]], "relaxed_in": "r²SCAN", "starting_structure": "a guess, made by putting other elements into another crystal's structure, and relaxing or resizing it with learned potentials"}, "values": {"sites": {"Ir": {"isomer_shift_mm_per_s": 0.47, "quadrupole_splitting_mm_per_s": 8.66, "Vzz_1e21_V_per_m2": 55.8, "asymmetry": 0.21, "Vzz_axis": "at 88° to its shortest bond (to C)"}}}, "ground_state": {"method": "r²SCAN", "program": "dft", "energy_above_hull_meV_per_atom": 12, "magnetic_order": "none"}, "notes_on_the_results": {"notes": ["The parameters are for atoms at rest. Velocities are for the γ ray of 73 keV. The splitting has the sign of eQVzz, for the ground level's tabulated quadrupole moment Q of +751 mb (Stone, IAEA, INDC(NDS)-0833, 2021).", "By Löwdin's projections in the DFT code, Ir's d orbitals hold 7.81 electrons, and dxy + dx²−y² − (dxz + dyz)/2 − dz² is −0.48, with z along the axis of Vzz. These counts move charge from anions to cations, so they compare only between sites with like neighbours, and to about 0.03 electron. A positive imbalance makes Vzz more positive, but uneven p orbitals, which aren't counted, often outweigh it.", "The isomer shift is against Ir metal, from the density at the nucleus by a straight line that is fitted to the measured shifts of 7 sites. So few sites make the known error itself unsure, and five of them are complex ions, which we calculated in salts of our own choice.", "The remaining notes are on the crystal's structure and ground state.", "The ground state's bands, in r²SCAN, touch or overlap only slightly, and that functional can close a real gap."]}, "run_times": {"this_property": ["r²SCAN single point with electric field gradients (8 atoms, 3,200 k-points): 6.6 min on 4 vCPUs (Intel Xeon).", "r²SCAN single point with electric field gradients on a coarser k-mesh as a check (8 atoms, 1,536 k-points): 2.5 min on 4 vCPUs (Intel Xeon).", "r²SCAN single point (8 atoms, 720 k-points): 17 s on 16 vCPUs (AMD EPYC).", "Together these used 41 vCPU-minutes."]}}